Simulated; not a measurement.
{"formula": "SmZn", "space_group": "Pm-3m", "property": "surface energy and work function", "of": {"face": "(1 0 0)", "terminations": ["Zn, with Sm at 1.81 Å beneath it as cut", "Sm, with Zn at 1.81 Å beneath it as cut"]}, "method": {"name": "r²SCAN on a slab", "program": "our DFT code", "known_error": "In our r²SCAN tests on four faces of Fe and Ni, work functions were 0.25 to 1.0 eV too low, and Fe's mean surface energy matched measurement; other magnets' are untested."}, "notes": ["The slab was started in the crystal's magnetic order, and no other was tried at the face.", "The surface stress is rough: in our test on one face of a metal, it went from 0.8 to 1.9 N/m with the mesh and the thickness.", "The cut breaks 30.5 Sm–Zn (3.13 Å) and 7.6 Sm–Sm (3.62 Å) bonds per nm², for the two new faces together.", "The slab's two sides differ, so its energy and stress are their means, and any pair of numbers is in the order of the terminations.", "The slab is bare and stoichiometric. A learned potential (PET-OMat) chose its cut and starting positions, from which r²SCAN relaxed it, with its middle held. A reconstruction may have been missed, and no other thickness was tried.", "The remaining notes are on the crystal's structure and ground state.", "Sm is calculated as trivalent, with its 4f electrons held in the core, so their moment and levels are left out. Its PAW file is pslibrary's, regenerated with an added f projector that was set by agreement with VASP."], "caution": "The crystal's structure or ground state is in some doubt; see the notes after the results.", "values": {"mean_surface_energy_J_per_m2": 1.25, "work_function_eV": [4.18, 3.17], "mean_tensile_surface_stress_averaged_over_directions_N_per_m": 0.8, "outer_atoms_move_out_from_slab_middle_A": [{"Zn": -0.07}, {"Sm": -0.13}]}, "structure": {"cell": {"a": 3.619}, "sites": [["Sm", "1a", 0, 0, 0], ["Zn", "1b", 0.5, 0.5, 0.5]], "relaxed_in": "r²SCAN", "starting_structure": "a measured one from the Crystallography Open Database", "slab": {"atoms": 8, "thickness_A": 14.5, "surface_cell": {"a": 3.62, "b": 3.62, "gamma": 90.0}}}, "ground_state": {"method": "r²SCAN", "program": "our DFT code", "energy_above_hull_meV_per_atom": 0, "magnetic_order_without_4f_moments": "ferromagnetic", "kind_of_order_is_decided_in_this_method": false}, "notes_on_the_results": {"notes": ["The remaining notes are on the crystal's structure and ground state.", "The magnetic order is undecided, since the lowest states are too close to rank with confidence. DFT often gives a metal weak moments, outside its 4f shells, that the real one lacks, so this one's may not be real. In the real crystal, ordered 4f spins can induce such weak moments, and set their order."]}, "run_times": {"this_property": ["The learned potential PET-OMat, first guess at the structure, which DFT may not use (2 atoms): 7 s on 4 vCPUs (AMD EPYC).", "The learned potential PET-OMat, screening and relaxations of candidate slabs, 3 runs (at most 96 atoms): from 23 s (1 face) to 34 s (7 faces) on 16 vCPUs (AMD EPYC), summing to 87 s.", "Our DFT code, r²SCAN relaxation in a fixed cell, 2 runs (spin-polarised, cell with vacuum): 60 s (8 atoms, 100 k-points, 3 steps) and 1.9 min (12 atoms, 80 k-points, 4 steps) on 4 vCPUs (Intel Xeon 6975P-C).", "Our DFT code, r²SCAN relaxation in a fixed cell, 2 runs (spin-polarised, cell with vacuum): 63 s (14 atoms, 64 k-points, 4 steps) and 3.5 min (28 atoms, 40 k-points, 5 steps) on 16 vCPUs (AMD EPYC).", "Our DFT code, r²SCAN single point, 3 runs (spin-polarised, cell with vacuum): from 44 s (14 atoms, 121 k-points) to 4.8 min (28 atoms, 77 k-points) on 16 vCPUs (AMD EPYC), summing to 6.6 min.", "Our DFT code, r²SCAN single point, 9 runs (spin-polarised): from 50 s (2 atoms, 4,050 k-points) to 4.7 min (4 atoms, 2,464 k-points) on 4 vCPUs, summing to 20 min.", "Together these used 4.9 vCPU-hours.", "These runs were for 4 cuts of its faces together."]}}